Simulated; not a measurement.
{"formula": "Ba6RhP2Br3", "space_group": "C2/m", "property": "spin–orbit splittings at the band edges", "method": {"name": "r²SCAN with spin–orbit coupling", "program": "dft", "known_error": "In our tests on 11 semiconductors with no atom heavier than tellurium, r²SCAN's split-off energies were typically 5% under the measured ones (in Carrier and Wei, arXiv:cond-mat/0403409), while its gaps are usually too narrow, and its spin splittings have had only one test against measurement (Sakano et al., arXiv:1205.3005)."}, "notes": ["The bands, and so the gap, were made self-consistent with spin–orbit coupling, with no atom moved.", "The crystal has an inversion, which with time reversal keeps every level twofold, so no band's spins are split.", "Coordinates of k are in the reciprocal axes of the conventional cell.", "The remaining notes are on the crystal's structure and ground state.", "In our tests on compounds of Rh, Ir, Pd, Pt or Au with oxygen or a halogen, the gap in r²SCAN+rVV10 was typically 30 to 50% narrower than HSE06's, which may itself be too wide."], "structure": {"cell": {"a": 7.972, "b": 13.808, "c": 8.254, "beta": 108.79}, "sites": [["Ba", "4i", 0.254, 0, 0.7888], ["Ba", "8j", 0.2328, 0.1623, 0.2115], ["Rh", "2a", 0, 0, 0], ["P", "4g", 0, 0.3334, 0], ["Br", "2d", 0, 0.5, 0.5], ["Br", "4h", 0, 0.1684, 0.5]], "relaxed_in": "r²SCAN+rVV10", "starting_structure": "a calculated one from the Alexandria database"}, "values": {"r²SCAN_gap_without_the_coupling_eV": 1.81, "r²SCAN_gap_with_the_coupling_eV": 1.81, "valence_top_at": "near k = (0.25, 0.58, −0.25)", "conduction_bottom_at": "zone-boundary point k = (0, 1, 0.5)", "valence_spin_splitting_meV": 0, "valence_spin_splitting_coefficient_α_eV_Å": 0, "conduction_spin_splitting_meV": 0, "conduction_spin_splitting_coefficient_α_eV_Å": 0}, "ground_state": {"method": "r²SCAN+rVV10", "program": "dft", "energy_above_hull_meV_per_atom": 0, "magnetic_order": "none"}, "notes_on_the_results": {"notes": ["Without the coupling, neither edge is a threefold level that lies clear of the other bands, so no split-off energy is given."]}, "run_times": {"this_property": ["r²SCAN single point, 2 runs (12 atoms): 12 s (3×3×3 k-mesh) and 28 s (100 k-points) on 4 vCPUs (Intel Xeon).", "r²SCAN single point with band energies, 2 runs (12 atoms, 3×3×3 k-mesh): 6 s (bands at 62 k-points) and 24 s (bands at 82 k-points) on 16 vCPUs.", "r²SCAN single point with band energies (12 atoms, 3×3×3 k-mesh, bands at 22 k-points): 21 s on 4 vCPUs (Intel Xeon).", "r²SCAN+SOC single point with band energies (12 atoms, 3×3×3 k-mesh, with a search for the band edges over many further k-points): 26 s on 16 vCPUs (Intel Xeon).", "Together these used 19 vCPU-minutes."]}}